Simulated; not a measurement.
{"pair": "S–Se", "atomic_numbers": [16, 34], "series": ["Short-range repulsion between S and another atom", "Short-range repulsion between Se and another atom"], "about": "The energy of two neutral atoms as they're pushed together, over that of the separate atoms in the same method. It sets how an ion scatters and slows in plasma etching, sputtering and implantation. Each value is that of the lowest electronic state found with the nuclei at rest. A real collision can be too fast to stay in that state, and can eject electrons, and in a solid the neighbours change the last few eV.", "method": "All-electron calculations in PySCF, spin-unrestricted, with scalar relativity (spin-free X2C), Gaussian nuclei, density fitting and no spin–orbit coupling. The basis is Dyall's uncontracted all-electron triple-zeta one, to which we added even-tempered diffuse functions, and d and f functions in its gaps. It has no counterpoise correction. Of the functionals, r²SCAN is the main one, and only ωB97M-V has a term for dispersion.", "search": "At each distance r²SCAN searched the spins and the numbers of filled σ, π, δ and φ orbitals, in the like double-zeta basis, with real orbitals and the symmetry C2v. It moved one electron at a time, tried the neighbouring distances' configurations and orbitals, and tried opposite spins on the two atoms. The other methods ranked up to twelve of its configurations within 2 eV of its lowest, in that basis. Its own lowest few and each of theirs were then run in the triple-zeta basis, where each method gives its lowest. They all start from r²SCAN's orbitals, so they can miss a state that it puts higher or lacks, as where Hartree–Fock would part the two spins further, or slide into another of the same symmetry. No solution's stability was tested, so one may be a saddle point, and too high. For each free atom, up to eight within 2 eV were run in every method. A d-block atom was also run from every high-spin filling of its s and d orbitals, and of their hybrids. Under about 100 eV, Hartree–Fock then made a like search of its own for the pair, and gives the lower of its two results. MP2 and CCSD(T) weren't run on that search's states.", "correlated_methods": "CCSD(T) is unrestricted MP2 in the triple-zeta basis, plus the difference between CCSD(T) and MP2 in the double-zeta one, without its highest empty orbitals. For the pair it's the lowest over the configurations that are lowest in r²SCAN, ωB97M-V or MP2. A run with an amplitude over 0.6 has broken down, and isn't counted, for the pair or for an atom. CCSD(T) also needs the same Hartree–Fock determinant in both bases. So under 100 eV it isn't given where a jump in the difference between their MP2 correlation energies suggests otherwise, as at about 0.2% of points. MP2 and CCSD(T) correlate the outer 22 of the 50 electrons, and are given only at distances where a gap still lies between those and the rest. In MP2 tests of four heavy pairs that freeze shallow shells, that raised the repulsion by up to 4% at 20 to 110 eV, and by up to 16% at a few eV.", "formulas": "ZBL, Kr–C and Molière aren't calculations of this pair. They're the general screened Coulomb formulas that simulators of sputtering and implantation use, with the last two on Firsov's screening length, as in SDTrimSP's manual (Mutzke et al., report IPP 2019-02).", "numerical_checks": "A sample of 89 pairs was searched again, about twice as widely. Atoms with open d shells are the hardest to search, and there is one such atom in 39 of those pairs, and two in 14. Of the sample's 1845 distances, the second search was over 0.05 eV lower at 5 (at worst by 0.08 eV, for Mg–La at 2.2 Å, or 4% of its energy of 2.11 eV), and the first at 4 (at worst by 0.12 eV, for Br–Zr at 2 Å, or 7.1% of its energy of -1.67 eV). At 24 test geometries of 12 pairs, a much finer grid, exact integrals on the same density, and dropping fewer nearly dependent functions each moved r²SCAN's repulsion by at most 0.004 eV, and at most 0.7%.", "lab_check": "This sort of pair hasn't been checked against measurements, which we have only for pairs of noble gases. Pairs of noble gases missed our check against 26 curves of 14 pairs, which were fitted to the scattering of fast beams between 1954 and 1974, and mostly come from one review (Leonas, Sov. Phys. Usp. 15, 266 (1973)). At the middles of those curves, from 0.4 to 78 eV, r²SCAN's closest approach is off by a mean 5.4% (the mark was 5%, the signed mean is +3.7% and the worst 13%), CCSD(T)'s by 5.4% and the ZBL formula's by 9.7%. In its changes between pairs, of a mean 0.61 Å, r²SCAN is off by 21% (the mark was a third), with the right sign in 219 of the 222 over 0.1 Å.", "free_atoms_in_r²SCAN": {"S": {"spin": 2, "highest_filled_level_eV": -6.39}, "Se": {"spin": 2, "highest_filled_level_eV": -5.98}}, "energies_eV": [{"distance_Å": 0.2, "r²SCAN": 10195.8, "LDA": 10175.6, "PBE0": 10192.0, "ωB97M-V": 10196.8, "Hartree–Fock": 10208.5, "ZBL": 9953.1, "Kr–C": 9975.1, "Molière": 9669.0}, {"distance_Å": 0.25, "r²SCAN": 6287.3, "LDA": 6270.9, "PBE0": 6284.7, "ωB97M-V": 6288.8, "Hartree–Fock": 6299.1, "ZBL": 6163.7, "Kr–C": 6246.4, "Molière": 6172.8}, {"distance_Å": 0.3, "r²SCAN": 4070.4, "LDA": 4057.2, "PBE0": 4068.3, "ωB97M-V": 4071.8, "Hartree–Fock": 4079.0, "ZBL": 4038.3, "Kr–C": 4138.4, "Molière": 4207.1}, {"distance_Å": 0.35, "r²SCAN": 2771.6, "LDA": 2760.5, "PBE0": 2769.9, "ωB97M-V": 2772.8, "Hartree–Fock": 2777.9, "ZBL": 2758.5, "Kr–C": 2853.2, "Molière": 3001.9}, {"distance_Å": 0.4, "r²SCAN": 1975.6, "LDA": 1965.9, "PBE0": 1974.2, "ωB97M-V": 1977.0, "Hartree–Fock": 1981.9, "MP2": 1980.5, "CCSD(T)": 1980.9, "ZBL": 1946.8, "Kr–C": 2027.3, "Molière": 2213.6}, {"distance_Å": 0.45, "r²SCAN": 1459.4, "LDA": 1450.5, "PBE0": 1458.4, "ωB97M-V": 1460.8, "Hartree–Fock": 1466.8, "MP2": 1464.9, "CCSD(T)": 1465.4, "ZBL": 1410.6, "Kr–C": 1475.4, "Molière": 1672.0}, {"distance_Å": 0.5, "r²SCAN": 1087.6, "LDA": 1079.8, "PBE0": 1087.0, "ωB97M-V": 1089.0, "Hartree–Fock": 1095.5, "MP2": 1092.8, "CCSD(T)": 1093.4, "ZBL": 1044.4, "Kr–C": 1095.2, "Molière": 1285.8}, {"distance_Å": 0.6, "r²SCAN": 601.1, "LDA": 595.9, "PBE0": 600.8, "ωB97M-V": 601.9, "Hartree–Fock": 605.4, "MP2": 602.4, "CCSD(T)": 602.9, "ZBL": 602.6, "Kr–C": 633.2, "Molière": 789.9}, {"distance_Å": 0.7, "r²SCAN": 352.8, "LDA": 348.8, "PBE0": 352.8, "ωB97M-V": 353.6, "Hartree–Fock": 356.7, "MP2": 353.4, "CCSD(T)": 353.9, "ZBL": 366.3, "Kr–C": 385.0, "Molière": 502.3}, {"distance_Å": 0.8, "r²SCAN": 221.4, "LDA": 218.1, "PBE0": 221.5, "ωB97M-V": 222.2, "Hartree–Fock": 225.2, "MP2": 221.8, "CCSD(T)": 222.4, "ZBL": 231.4, "Kr–C": 243.3, "Molière": 327.0}, {"distance_Å": 0.9, "r²SCAN": 144.8, "LDA": 142.0, "PBE0": 144.9, "ωB97M-V": 145.5, "Hartree–Fock": 148.5, "MP2": 145.2, "CCSD(T)": 145.7, "ZBL": 150.6, "Kr–C": 158.4, "Molière": 216.5}, {"distance_Å": 1.0, "r²SCAN": 95.56, "LDA": 93.08, "PBE0": 95.68, "ωB97M-V": 96.12, "Hartree–Fock": 99.21, "MP2": 95.88, "CCSD(T)": 96.47, "ZBL": 100.4, "Kr–C": 105.5, "Molière": 145.2}, {"distance_Å": 1.1, "r²SCAN": 61.9, "LDA": 59.68, "PBE0": 61.98, "ωB97M-V": 62.35, "Hartree–Fock": 65.32, "MP2": 62.12, "CCSD(T)": 62.7, "ZBL": 68.26, "Kr–C": 71.56, "Molière": 98.36}, {"distance_Å": 1.2, "r²SCAN": 38.57, "LDA": 36.62, "PBE0": 38.64, "ωB97M-V": 38.95, "Hartree–Fock": 41.69, "MP2": 38.72, "CCSD(T)": 39.27, "ZBL": 47.26, "Kr–C": 49.23, "Molière": 67.2}, {"distance_Å": 1.3, "r²SCAN": 22.68, "LDA": 20.99, "PBE0": 22.76, "ωB97M-V": 23.02, "Hartree–Fock": 25.53, "MP2": 22.82, "CCSD(T)": 23.31, "ZBL": 33.24, "Kr–C": 34.25, "Molière": 46.24}, {"distance_Å": 1.4, "r²SCAN": 12.12, "LDA": 10.65, "PBE0": 12.21, "ωB97M-V": 12.43, "Hartree–Fock": 14.75, "MP2": 12.27, "CCSD(T)": 12.71, "ZBL": 23.72, "Kr–C": 24.04, "Molière": 32.0}, {"distance_Å": 1.5, "r²SCAN": 5.268, "LDA": 3.954, "PBE0": 5.367, "ωB97M-V": 5.565, "Hartree–Fock": 7.752, "MP2": 5.446, "CCSD(T)": 5.837, "ZBL": 17.15, "Kr–C": 17.0, "Molière": 22.26}, {"distance_Å": 1.6, "r²SCAN": 0.936, "LDA": -0.266, "PBE0": 1.046, "ωB97M-V": 1.228, "Hartree–Fock": 3.338, "MP2": 1.147, "CCSD(T)": 1.494, "ZBL": 12.55, "Kr–C": 12.09, "Molière": 15.56}, {"distance_Å": 1.8, "r²SCAN": -3.21, "LDA": -4.296, "PBE0": -3.074, "ωB97M-V": -2.9, "Hartree–Fock": -0.815, "MP2": -2.93, "CCSD(T)": -2.656, "ZBL": 6.955, "Kr–C": 6.207, "Molière": 7.683}, {"distance_Å": 2.0, "r²SCAN": -4.252, "LDA": -5.309, "PBE0": -4.076, "ωB97M-V": -3.882, "Hartree–Fock": -1.715, "MP2": -3.919, "CCSD(T)": -3.7, "ZBL": 4.005, "Kr–C": 3.233, "Molière": 3.842}], "closest_approach": {"about": "The turning point of a head-on collision with that energy in the centre-of-mass frame, by interpolating each method's energies.", "values": [{"energy_eV": 1, "distance_Å": {"r²SCAN": 1.598, "LDA": 1.564, "PBE0": 1.601, "ωB97M-V": 1.607, "Hartree–Fock": 1.68, "MP2": 1.605, "CCSD(T)": 1.616, "ZBL": 2.557, "Kr–C": 2.368, "Molière": 2.396}, "formulas'_errors_in_%_of_r²SCAN's_distance": {"ZBL": 60.0, "Kr–C": 48.2, "Molière": 50.0}, "of_the_methods_but_Hartree–Fock": {"spread_in_%_of_r²SCAN's_distance": 3.2, "against_ZBL": "all stop the atoms closer together"}}, {"energy_eV": 3, "distance_Å": {"r²SCAN": 1.546, "LDA": 1.519, "PBE0": 1.548, "ωB97M-V": 1.553, "Hartree–Fock": 1.61, "MP2": 1.55, "CCSD(T)": 1.559, "ZBL": 2.11, "Kr–C": 2.023, "Molière": 2.072}, "formulas'_errors_in_%_of_r²SCAN's_distance": {"ZBL": 36.5, "Kr–C": 30.9, "Molière": 34.0}, "of_the_methods_but_Hartree–Fock": {"spread_in_%_of_r²SCAN's_distance": 2.6, "against_ZBL": "all stop the atoms closer together"}}, {"energy_eV": 10, "distance_Å": {"r²SCAN": 1.427, "LDA": 1.408, "PBE0": 1.428, "ωB97M-V": 1.431, "Hartree–Fock": 1.463, "MP2": 1.429, "CCSD(T)": 1.434, "ZBL": 1.675, "Kr–C": 1.656, "Molière": 1.725}, "formulas'_errors_in_%_of_r²SCAN's_distance": {"ZBL": 17.4, "Kr–C": 16.1, "Molière": 20.9}, "of_the_methods_but_Hartree–Fock": {"spread_in_%_of_r²SCAN's_distance": 1.8, "against_ZBL": "all stop the atoms closer together"}}, {"energy_eV": 30, "distance_Å": {"r²SCAN": 1.249, "LDA": 1.238, "PBE0": 1.249, "ωB97M-V": 1.251, "Hartree–Fock": 1.268, "MP2": 1.25, "CCSD(T)": 1.253, "ZBL": 1.33, "Kr–C": 1.337, "Molière": 1.418}, "formulas'_errors_in_%_of_r²SCAN's_distance": {"ZBL": 6.5, "Kr–C": 7.1, "Molière": 13.5}, "of_the_methods_but_Hartree–Fock": {"spread_in_%_of_r²SCAN's_distance": 1.2, "against_ZBL": "all stop the atoms closer together"}}, {"energy_eV": 100, "distance_Å": {"r²SCAN": 0.989, "LDA": 0.983, "PBE0": 0.99, "ωB97M-V": 0.991, "Hartree–Fock": 0.998, "MP2": 0.99, "CCSD(T)": 0.991, "ZBL": 1.001, "Kr–C": 1.014, "Molière": 1.096}, "formulas'_errors_in_%_of_r²SCAN's_distance": {"ZBL": 1.2, "Kr–C": 2.5, "Molière": 10.8}, "of_the_methods_but_Hartree–Fock": {"spread_in_%_of_r²SCAN's_distance": 0.8, "against_ZBL": "all stop the atoms closer together"}}, {"energy_eV": 300, "distance_Å": {"r²SCAN": 0.733, "LDA": 0.731, "PBE0": 0.734, "ωB97M-V": 0.734, "Hartree–Fock": 0.736, "MP2": 0.734, "CCSD(T)": 0.734, "ZBL": 0.743, "Kr–C": 0.753, "Molière": 0.821}, "formulas'_errors_in_%_of_r²SCAN's_distance": {"ZBL": 1.2, "Kr–C": 2.7, "Molière": 11.9}, "of_the_methods_but_Hartree–Fock": {"spread_in_%_of_r²SCAN's_distance": 0.5, "against_ZBL": "all stop the atoms closer together"}}, {"energy_eV": 1000, "distance_Å": {"r²SCAN": 0.514, "LDA": 0.513, "PBE0": 0.514, "ωB97M-V": 0.514, "Hartree–Fock": 0.515, "MP2": 0.515, "CCSD(T)": 0.515, "ZBL": 0.508, "Kr–C": 0.516, "Molière": 0.55}, "formulas'_errors_in_%_of_r²SCAN's_distance": {"ZBL": -1.3, "Kr–C": 0.4, "Molière": 7.1}, "of_the_methods_but_Hartree–Fock": {"spread_in_%_of_r²SCAN's_distance": 0.4, "against_ZBL": "all stop the atoms farther apart"}}, {"energy_eV": 3000, "distance_Å": {"r²SCAN": 0.3392, "LDA": 0.3386, "PBE0": 0.3391, "ωB97M-V": 0.3392, "Hartree–Fock": 0.3394, "ZBL": 0.3386, "Kr–C": 0.343, "Molière": 0.3501}, "formulas'_errors_in_%_of_r²SCAN's_distance": {"ZBL": -0.2, "Kr–C": 1.1, "Molière": 3.2}, "of_the_methods_but_Hartree–Fock": {"spread_in_%_of_r²SCAN's_distance": 0.2, "against_ZBL": "all stop the atoms farther apart"}}]}, "momentum_transfer_cross_section": {"about": "The classical scattering integral of 1 − cos θ over the impact area, at that energy in the centre-of-mass frame, by our own quadrature. A calculated curve counts only where it's positive, so the pair's attraction is left out. The nuclear stopping is the energy that the moving atom loses to one at rest, integrated over the impact area, and so is that area times half its loss in a head-on collision. It's for the elements' mean masses, and leaves out electronic stopping.", "values": [{"energy_eV": 100, "area_Å²": {"r²SCAN": 3.66, "LDA": 3.61, "PBE0": 3.66, "ωB97M-V": 3.67, "Hartree–Fock": 3.73, "MP2": 3.66, "CCSD(T)": 3.68, "ZBL": 3.76, "Kr–C": 3.85, "Molière": 4.44}, "formulas'_errors_in_%_of_r²SCAN's_area": {"ZBL": 2.7, "Kr–C": 5.2, "Molière": 21.4}, "nuclear_stopping": {"S on Se": {"energy_in_the_laboratory_eV": 141, "eV_Å²": {"r²SCAN": 211.0, "ZBL": 217.0}}, "Se on S": {"energy_in_the_laboratory_eV": 346, "eV_Å²": {"r²SCAN": 520.0, "ZBL": 534.0}}}}, {"energy_eV": 300, "area_Å²": {"r²SCAN": 2.12, "LDA": 2.11, "PBE0": 2.13, "ωB97M-V": 2.13, "Hartree–Fock": 2.15, "MP2": 2.13, "CCSD(T)": 2.13, "ZBL": 2.14, "Kr–C": 2.2, "Molière": 2.61}, "formulas'_errors_in_%_of_r²SCAN's_area": {"ZBL": 0.7, "Kr–C": 3.7, "Molière": 22.8}, "nuclear_stopping": {"S on Se": {"energy_in_the_laboratory_eV": 422, "eV_Å²": {"r²SCAN": 368.0, "ZBL": 371.0}}, "Se on S": {"energy_in_the_laboratory_eV": 1039, "eV_Å²": {"r²SCAN": 907.0, "ZBL": 913.0}}}}, {"energy_eV": 1000, "area_Å²": {"r²SCAN": 1.05, "LDA": 1.05, "PBE0": 1.05, "ωB97M-V": 1.05, "Hartree–Fock": 1.06, "MP2": 1.05, "CCSD(T)": 1.06, "ZBL": 1.05, "Kr–C": 1.08, "Molière": 1.26}, "formulas'_errors_in_%_of_r²SCAN's_area": {"ZBL": -0.6, "Kr–C": 2.6, "Molière": 20.0}, "nuclear_stopping": {"S on Se": {"energy_in_the_laboratory_eV": 1406, "eV_Å²": {"r²SCAN": 608.0, "ZBL": 605.0}}, "Se on S": {"energy_in_the_laboratory_eV": 3463, "eV_Å²": {"r²SCAN": 1500.0, "ZBL": 1490.0}}}}, {"energy_eV": 3000, "area_Å²": {"r²SCAN": 0.5, "LDA": 0.498, "PBE0": 0.499, "ωB97M-V": 0.5, "Hartree–Fock": 0.501, "ZBL": 0.491, "Kr–C": 0.507, "Molière": 0.554}, "formulas'_errors_in_%_of_r²SCAN's_area": {"ZBL": -1.6, "Kr–C": 1.5, "Molière": 11.0}, "nuclear_stopping": {"S on Se": {"energy_in_the_laboratory_eV": 4218, "eV_Å²": {"r²SCAN": 866.0, "ZBL": 851.0}}, "Se on S": {"energy_in_the_laboratory_eV": 10390, "eV_Å²": {"r²SCAN": 2130.0, "ZBL": 2100.0}}}}]}, "electronic_states": {"about": "In r²SCAN. The screening is the energy as a share of the bare nuclei's repulsion. The spin is the excess of electrons with one spin over those with the other, or 2S. Where S² is well over S(S + 1), the determinant mixes several spin states, and its spin needn't be the true ground state's. Other methods' spins are given where their lowest configuration's differs. A dipole is positive if the second atom's end is. The next configuration's energy is over the lowest's, and is given only where one that was run lies within 1 eV. It has to differ in its numbers of σ, π, δ or φ electrons, or of doubly filled orbitals.", "values": [{"distance_Å": 0.2, "screening": 0.26, "electrons": "21 σ, 21 π, 8 δ", "spin": 2, "S²": 2.0, "highest_filled_level_eV": -3.34, "dipole_D": -0.29, "starts_tried": 22}, {"distance_Å": 0.25, "screening": 0.201, "electrons": "21 σ, 24 π, 5 δ", "spin": 2, "S²": 2.0, "highest_filled_level_eV": -4.69, "dipole_D": -2.27, "starts_tried": 24}, {"distance_Å": 0.3, "screening": 0.156, "electrons": "21 σ, 24 π, 5 δ", "spin": 2, "S²": 2.0, "highest_filled_level_eV": -4.46, "dipole_D": -3.7, "next_configuration_eV": 0.86, "starts_tried": 25}, {"distance_Å": 0.35, "screening": 0.124, "electrons": "22 σ, 22 π, 6 δ", "spin": 4, "S²": 6.01, "highest_filled_level_eV": -3.92, "dipole_D": -0.95, "spin_in_other_methods": {"LDA": 2, "PBE0": 2, "ωB97M-V": 2}, "next_configuration_eV": 0.04, "starts_tried": 24}, {"distance_Å": 0.4, "screening": 0.101, "electrons": "22 σ, 22 π, 6 δ", "spin": 4, "S²": 6.01, "highest_filled_level_eV": -3.58, "dipole_D": -0.96, "next_configuration_eV": 0.79, "starts_tried": 19}, {"distance_Å": 0.45, "screening": 0.0838, "electrons": "22 σ, 22 π, 6 δ", "spin": 4, "S²": 6.01, "highest_filled_level_eV": -3.32, "dipole_D": -1.12, "starts_tried": 19}, {"distance_Å": 0.5, "screening": 0.0694, "electrons": "22 σ, 22 π, 6 δ", "spin": 4, "S²": 6.01, "highest_filled_level_eV": -2.75, "dipole_D": -1.62, "starts_tried": 19}, {"distance_Å": 0.6, "screening": 0.046, "electrons": "24 σ, 22 π, 4 δ", "spin": 2, "S²": 2.01, "highest_filled_level_eV": -3.59, "dipole_D": 0.07, "next_configuration_eV": 0.09, "starts_tried": 24}, {"distance_Å": 0.7, "screening": 0.0315, "electrons": "24 σ, 22 π, 4 δ", "spin": 2, "S²": 2.01, "highest_filled_level_eV": -3.3, "dipole_D": 0.36, "next_configuration_eV": 0.45, "starts_tried": 20}, {"distance_Å": 0.8, "screening": 0.0226, "electrons": "24 σ, 22 π, 4 δ", "spin": 2, "S²": 2.01, "highest_filled_level_eV": -3.29, "dipole_D": 0.54, "starts_tried": 15}, {"distance_Å": 0.9, "screening": 0.0166, "electrons": "24 σ, 22 π, 4 δ", "spin": 2, "S²": 2.01, "highest_filled_level_eV": -3.33, "dipole_D": 0.47, "starts_tried": 15}, {"distance_Å": 1.0, "screening": 0.0122, "electrons": "24 σ, 22 π, 4 δ", "spin": 2, "S²": 2.01, "highest_filled_level_eV": -3.4, "dipole_D": 0.29, "starts_tried": 15}, {"distance_Å": 1.1, "screening": 0.00869, "electrons": "24 σ, 22 π, 4 δ", "spin": 2, "S²": 2.01, "highest_filled_level_eV": -3.52, "dipole_D": 0.12, "starts_tried": 10}, {"distance_Å": 1.2, "screening": 0.00591, "electrons": "24 σ, 22 π, 4 δ", "spin": 2, "S²": 2.01, "highest_filled_level_eV": -3.7, "dipole_D": 0.04, "starts_tried": 26}, {"distance_Å": 1.3, "screening": 0.00376, "electrons": "24 σ, 22 π, 4 δ", "spin": 2, "S²": 2.01, "highest_filled_level_eV": -3.95, "dipole_D": 0.04, "starts_tried": 24}, {"distance_Å": 1.4, "screening": 0.00217, "electrons": "24 σ, 22 π, 4 δ", "spin": 2, "S²": 2.01, "highest_filled_level_eV": -4.24, "dipole_D": 0.09, "starts_tried": 24}, {"distance_Å": 1.5, "screening": 0.00101, "electrons": "24 σ, 22 π, 4 δ", "spin": 2, "S²": 2.01, "highest_filled_level_eV": -4.55, "dipole_D": 0.17, "starts_tried": 24}, {"distance_Å": 1.6, "screening": 0.000191, "electrons": "24 σ, 22 π, 4 δ", "spin": 2, "S²": 2.01, "highest_filled_level_eV": -4.87, "dipole_D": 0.26, "starts_tried": 24}, {"distance_Å": 1.8, "screening": -0.000738, "electrons": "24 σ, 22 π, 4 δ", "spin": 2, "S²": 2.01, "highest_filled_level_eV": -5.47, "dipole_D": 0.44, "starts_tried": 24}, {"distance_Å": 2.0, "screening": -0.00109, "electrons": "24 σ, 22 π, 4 δ", "spin": 2, "S²": 2.01, "highest_filled_level_eV": -5.99, "dipole_D": 0.57, "starts_tried": 25}]}, "convergence_with_the_basis": [{"distance_Å": 0.35, "r²SCAN_eV": {"double_zeta": 2796.4, "triple_zeta": 2771.6, "quadruple_zeta": 2769.1}, "triple_over_quadruple_in_%": 0.1}, {"distance_Å": 0.7, "r²SCAN_eV": {"double_zeta": 355.4, "triple_zeta": 352.8, "quadruple_zeta": 352.4}, "triple_over_quadruple_in_%": 0.1}, {"distance_Å": 1.2, "r²SCAN_eV": {"double_zeta": 38.9, "triple_zeta": 38.57, "quadruple_zeta": 38.51}, "triple_over_quadruple_in_%": 0.2}, {"distance_Å": 1.5, "r²SCAN_eV": {"double_zeta": 5.399, "triple_zeta": 5.268, "quadruple_zeta": 5.251}, "triple_over_quadruple_in_%": 0.3}], "against_VASP": {"about": "How close VASP's PAW files can come. These are other runs than those above: r²SCAN without spin and with Fermi smearing of 0.3 eV, for the pair and its atoms, so that both codes treat spin and occupations alike. The values are free energies. VASP had its PBE-made files, a cubic box of 11 Å and the stated cutoff. Its error is against PySCF with all electrons, and includes those of its frozen cores, its overlapping spheres, its cutoff and its box, and that of PySCF's basis. The box's reached 3.5% in tests with Cs, at 3 eV. VASP's error is given as a percentage only where the all-electron repulsion is over 3 eV. A null is a run that didn't converge or finish, as VASP's may not where its spheres overlap far.", "values": [{"distance_Å": 0.8, "all_electrons_eV": 221.0, "VASP_eV": {"S and Se at 400 eV": 224.7, "S_h and Se_sv_GW at 900 eV": 196.5}, "error_in_%": {"S and Se at 400 eV": 1.7, "S_h and Se_sv_GW at 900 eV": -11.1}}, {"distance_Å": 0.9, "all_electrons_eV": 144.4, "VASP_eV": {"S and Se at 400 eV": 159.5, "S_h and Se_sv_GW at 900 eV": 132.8}, "error_in_%": {"S and Se at 400 eV": 10.4, "S_h and Se_sv_GW at 900 eV": -8.0}}, {"distance_Å": 1.0, "all_electrons_eV": 95.16, "VASP_eV": {"S and Se at 400 eV": 108.3, "S_h and Se_sv_GW at 900 eV": 90.83}, "error_in_%": {"S and Se at 400 eV": 13.8, "S_h and Se_sv_GW at 900 eV": -4.5}}, {"distance_Å": 1.1, "all_electrons_eV": 61.48, "VASP_eV": {"S and Se at 400 eV": 69.61, "S_h and Se_sv_GW at 900 eV": 60.45}, "error_in_%": {"S and Se at 400 eV": 13.2, "S_h and Se_sv_GW at 900 eV": -1.7}}, {"distance_Å": 1.2, "all_electrons_eV": 38.14, "VASP_eV": {"S and Se at 400 eV": 42.21, "S_h and Se_sv_GW at 900 eV": 38.1}, "error_in_%": {"S and Se at 400 eV": 10.7, "S_h and Se_sv_GW at 900 eV": -0.1}}, {"distance_Å": 1.3, "all_electrons_eV": 22.24, "VASP_eV": {"S and Se at 400 eV": 23.91, "S_h and Se_sv_GW at 900 eV": 22.27}, "error_in_%": {"S and Se at 400 eV": 7.5, "S_h and Se_sv_GW at 900 eV": 0.2}}, {"distance_Å": 1.4, "all_electrons_eV": 11.66, "VASP_eV": {"S and Se at 400 eV": 12.2, "S_h and Se_sv_GW at 900 eV": 11.6}, "error_in_%": {"S and Se at 400 eV": 4.6, "S_h and Se_sv_GW at 900 eV": -0.5}}, {"distance_Å": 1.5, "all_electrons_eV": 4.793, "VASP_eV": {"S and Se at 400 eV": 4.898, "S_h and Se_sv_GW at 900 eV": 4.703}, "error_in_%": {"S and Se at 400 eV": 2.2, "S_h and Se_sv_GW at 900 eV": -1.9}}, {"distance_Å": 1.6, "all_electrons_eV": 0.446, "VASP_eV": {"S and Se at 400 eV": 0.423, "S_h and Se_sv_GW at 900 eV": 0.372}}, {"distance_Å": 1.8, "all_electrons_eV": -3.732, "VASP_eV": {"S and Se at 400 eV": -3.783, "S_h and Se_sv_GW at 900 eV": -3.768}}, {"distance_Å": 2.0, "all_electrons_eV": -4.806, "VASP_eV": {"S and Se at 400 eV": -4.848, "S_h and Se_sv_GW at 900 eV": -4.824}}]}, "run_times": ["a free atom's levels in PySCF, in r²SCAN and then Hartree–Fock, to choose its frozen core, 2 runs (1 atoms): 3 to 7 s each on 16 vCPUs (AMD EPYC).", "all-electron runs of a free atom in PySCF: a search of its configurations in r²SCAN, and then LDA, PBE0, ωB97M-V, Hartree–Fock, MP2 and CCSD(T), 2 runs (1 atoms): 8 to 25 s each on 16 vCPUs (AMD EPYC, Intel Xeon).", "all-electron runs of the pair at each distance in PySCF: a search of its configurations in r²SCAN, and then LDA, PBE0, ωB97M-V, Hartree–Fock, MP2 and CCSD(T) (2 atoms): 1,561 s on 32 vCPUs (Intel Xeon).", "a search of the pair's configurations, in all-electron Hartree–Fock in PySCF (2 atoms): 162 s on 16 vCPUs (Intel Xeon).", "all-electron r²SCAN single points without spin in PySCF, of the pair and its atoms (2 atoms): 65 s on 16 vCPUs (Intel Xeon)."]}